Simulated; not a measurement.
{"formula": "AlNb(PO4)2(SO4)", "space_group": "Cc", "property": "Bader charges", "method": {"name": "r²SCAN, with Bader's analysis of the density", "program": "our DFT code", "known_error": "In our tests on over 100 crystals, our DFT code's and VASP's mean charges of an element differed by 0.01 e in the median, and by about 0.3 e at most, in perchlorates, where our DFT code's match a calculation with all the electrons."}, "notes": ["Sites are numbered by element in the order of the structure's list, and are given only where an element's atoms differ by 0.05 e or more.", "A Bader charge is not an oxidation state: in a salt it's usually smaller, and in an alloy it also counts how the atoms share the space.", "Our own script averages the atoms' charges, and gives any maximum of the density on a bond between two like atoms of a non-metal or metalloid to those atoms.", "The remaining notes are on the crystal's structure and ground state.", "In a wide-gap oxide of Ti, V, Nb, Ta, Mo or W, the gap in r²SCAN is typically 0 to 15% below the measured edge of absorption, by our tests."], "structure": {"cell": {"a": 14.722, "b": 8.479, "c": 8.765, "beta": 124.47}, "sites": [["Al", "4a", -0.0026, 0.2478, -0.002], ["Nb", "4a", 0.2176, 0.2592, 0.6487], ["P", "4a", 0.0933, 0.4697, 0.8117], ["P", "4a", 0.4683, 0.4089, 0.8061], ["S", "4a", 0.2544, 0.1172, 0.3186], ["O", "4a", 0.03, 0.3687, 0.8588], ["O", "4a", 0.0249, 0.424, 0.1487], ["O", "4a", 0.0722, 0.1715, 0.4751], ["O", "4a", 0.1521, 0.1809, 0.1623], ["O", "4a", 0.1691, 0.3624, 0.7813], ["O", "4a", 0.1816, 0.4327, 0.4846], ["O", "4a", 0.2637, 0.1347, 0.4945], ["O", "4a", 0.2588, 0.0573, 0.7973], ["O", "4a", 0.3463, 0.1906, 0.3277], ["O", "4a", 0.3689, 0.3286, 0.7967], ["O", "4a", 0.4701, 0.4187, 0.3423], ["O", "4a", 0.4607, 0.3735, 0.6314]], "relaxed_in": "r²SCAN", "starting_structure": "a calculated one from the Materials Project"}, "values": {"mean_charges_e": {"Al": 2.64, "Nb": 3.0, "P": 3.92, "S": 4.18, "O": -1.47}, "charges_of_unlike_sites_e": {"O1": -1.59, "O2": -1.6, "O3": -1.42, "O4": -1.48, "O5": -1.37, "O6": -1.4, "O7": -1.4, "O8": -1.37, "O9": -1.46, "O10": -1.39, "O11": -1.59, "O12": -1.61}, "mean_basin_volumes_Å3": {"Al": 3.2, "Nb": 8.9, "P": 2.8, "S": 3.3, "O": 15.9}}, "ground_state": {"method": "r²SCAN", "program": "our DFT code", "energy_above_hull_meV_per_atom": 20, "magnetic_order": "none"}, "notes_on_the_results": {"notes": ["The basins leave out 6% of the cell, where the density is under 0.001 electrons per bohr³."]}, "run_times": {"this_property": ["Our DFT code, r²SCAN single point with Bader charges (34 atoms, 108 k-points): 38 s on 16 vCPUs (AMD EPYC)."]}}